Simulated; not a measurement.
{"material": "CdI₂-type ZnBr₂ on SnS₂, antiparallel", "series": ["One layer on SnS₂, antiparallel, on a common lattice: the upper layer changes", "CdI₂-type ZnBr₂ on one layer, antiparallel, on a common lattice: the lower layer changes"], "method": "Plane-wave PAW DFT in VASP, with static nuclei and a dipole correction, for a free-standing stack. It's relaxed in r²SCAN+rVV10 at 480 eV and 12×12 k-points, and again in each of rev-vdW-DF2, optB86b-vdW and LDA, on that method's own lattice. The layers are strained to one lattice, at which their tensions cancel, so there is no moiré. HSE06-D3(BJ) gives single points on the r²SCAN+rVV10 structures, at 350 eV and 9×9 k-points. Levels are generalised Kohn–Sham ones, on the mesh and the lines of symmetry, or for HSE06 on its mesh and at the main method's edges and valleys. Spin–orbit coupling is left out unless it's named, and starts with spin were tried in r²SCAN+rVV10. Each layer's type of structure is assumed, and it may never have been made in that form. The whole upper layer is shifted along the cell's long diagonal, and at each shift only its mean place in the plane is held. Each stacking keeps its symmetry, which in the hollows is threefold. Barriers and stresses are read from a Fourier series through those energies and slopes. Real bilayers switch by moving their walls, so the barrier gives no coercive field. The FFT grids are set by hand, so that compared runs share them, and VASP warns wherever one is under its accurate size.", "definitions": "In the eclipsed stacking the facing anions lie over each other, and the hollow ones are a third and two thirds of the cell's long diagonal from it. A stacking's letters are its planes' sites from the bottom, with capitals for the anions and a space between layers. Two layers are parallel if the sites run the same way from the first plane of each to its second. The binding energy is against the layers alone on the same lattice, per area of one interface, and a spacing is between the facing planes of atoms. The potential's step is the electrostatic potential in the vacuum above less that below, and so is positive where the dipole points up. An electron's vacuum level is that much higher below than above. The polarisation is the dipole per area, which is ε₀ times the step. The moved electrons are those that cross the middle of a gap as the layers are put together.", "known_errors": ["Against measurements, r²SCAN+rVV10's mean absolute error, as a share of their mean, is 16% for the steps of BN's and four dichalcogenides' parallel stacks of 2 to 6 layers (chiefly Wang et al., arXiv:2108.07659, and Cao et al., arXiv:2407.20303; 14 values, mostly too low; 18% in changes between like cases, with 13 of 16 the right way; mark met); 2.8% for a BN bilayer's steps up to 1.7 GPa (arXiv:2609.30491; 5 values, mostly too high; 13% in changes between like cases, with 10 of 10 the right way; mark met); 6% for the splittings at K between the layers of WSe₂ (2 values; 36% in changes between like cases, with 1 of 1 the right way; mark met); 7% for bilayers' shear modes (10 values, mostly too low; 29% in changes between like cases, with 4 of 4 the right way; mark met); 6% for their breathing modes (7 values, mostly too low; 48% in changes between like cases, with 5 of 5 the right way; mark met); 51% for a shear wall's width in WS₂ (Weston et al., arXiv:1911.12664, who don't define it; 1 value, too high; mark missed); 0.3% for hexagonal layers' lattice constants, against their bulk crystals' (11 values, mostly too high; 2.2% in changes between like cases, with 53 of 53 the right way; mark met); 1.6% for the distances between layers' middles, against their bulk crystals' (13 values, mostly too high; 3.4% in changes between like cases, with 67 of 67 the right way; mark met). The marks are our own, and were set beforehand.", "Barriers and binding energies weren't checked against measurements. In an early sample of these bilayers, the bridge's energy differs from the RPA's by 6% (40 cases, and 30% at worst) in r²SCAN+rVV10, and by 77% (40 cases, mostly above, and 124% at worst) in HSE06-D3(BJ). Neither the RPA nor HSE06-D3(BJ) has its own spacings, on which that energy depends steeply.", "The LDA has no long-range dispersion. Its binding energies in an early sample of bilayers differ from r²SCAN+rVV10's by 34% (144 cases, mostly below, and 50% at worst).", "In an early sample, Quantum ESPRESSO differs from VASP by 7% (47 cases, mostly below, and at worst −9.9 against +1.9 mV) in the step, and 11% (56 cases, mostly below, and 18% at worst) in the bridge's energy. Each such percentage is the sum of the differences' sizes over the sum of the values'. A later case can differ by more than the sample's worst.", "A Janus layer's own step differs between the codes through Quantum ESPRESSO's potentials, which were made for PBE. In one MoSSe layer its step is 11% under VASP's with PseudoDojo's and 5% over with SG15's, while harder potentials move VASP's by under 2%.", "Band edges and gaps weren't checked against measurements. These methods' gaps, HSE06's included, are usually under a free layer's quasiparticle gap."], "layers_from_the_bottom": [{"layer": "SnS₂", "structure": "octahedral (T)", "r²SCAN+rVV10": {"own_lattice_constant_A": 3.655, "strain_percent": 0.7, "size_of_its_own_step_V": 0.0}}, {"layer": "CdI₂-type ZnBr₂", "structure": "octahedral (T)", "r²SCAN+rVV10": {"own_lattice_constant_A": 3.724, "strain_percent": -1.16, "size_of_its_own_step_V": 0.0}}], "symmetry": "The two hollow stackings aren't related by symmetry, so they can differ in energy, and their dipoles needn't be opposite.", "lattice_constant_A": {"r²SCAN+rVV10": 3.681, "rev-vdW-DF2": 3.702, "optB86b-vdW": 3.694, "LDA": 3.633}, "binding_energy_in_the_lower_hollow_meV_per_A2": {"r²SCAN+rVV10": 13.92, "LDA": 8.72}, "stackings": {"first hollow": {"sites": "AbC AcB", "spacing_A": {"r²SCAN+rVV10": 3.199, "rev-vdW-DF2": 3.123, "optB86b-vdW": 3.126, "LDA": 3.0}, "potential's_step_mV": {"r²SCAN+rVV10": 100.9, "rev-vdW-DF2": 141.0, "optB86b-vdW": 136.4, "LDA": 171.3, "HSE06-D3(BJ)": 79.9}, "upward_force_left_on_the_upper_layer_eV_per_A_per_cell": {"HSE06-D3(BJ)": -0.057}, "electrons_moved_up_1e12_per_cm2": {"r²SCAN+rVV10": [-2.98]}, "shear_mode_of_rigid_layers_per_cm": {"r²SCAN+rVV10": 15.5, "rev-vdW-DF2": 16.2, "optB86b-vdW": 16.3, "LDA": 17.2}, "breathing_mode_of_rigid_layers_per_cm": {"r²SCAN+rVV10": 29.8, "rev-vdW-DF2": 30.3, "optB86b-vdW": 30.5, "LDA": 30.9}, "gap_eV": {"r²SCAN+rVV10": 1.972, "rev-vdW-DF2": 1.511, "rev-vdW-DF2 with spin–orbit coupling": 1.51, "optB86b-vdW": 1.533, "LDA": 1.498, "HSE06": 2.484}, "valence_and_conduction_edges_against_the_vacuum_above_eV": {"r²SCAN+rVV10": [-7.075, -5.102], "rev-vdW-DF2": [-6.854, -5.343], "rev-vdW-DF2 with spin–orbit coupling": [-6.848, -5.338], "optB86b-vdW": [-6.816, -5.282], "LDA": [-6.741, -5.243], "HSE06": [-7.384, -4.901]}, "their_places": {"r²SCAN+rVV10": ["0.32 of the way from Γ to M, with 96% and 4% on the layers from the bottom", "M, with 98% and 2% on the layers from the bottom"], "rev-vdW-DF2 with spin–orbit coupling": ["0.28 of the way from Γ to M, with 94% and 6% on the layers from the bottom", "M, with 97% and 3% on the layers from the bottom"], "HSE06": ["0.32 of the way from Γ to M, with 98% and 2% on the layers from the bottom", "M, with 99% and 1% on the layers from the bottom"]}}, "second hollow": {"sites": "AbC BaC", "energy_over_the_first_hollow_meV_per_cell": {"r²SCAN+rVV10": 0.73, "rev-vdW-DF2": 1.73, "optB86b-vdW": 1.72, "LDA": 1.9, "HSE06-D3(BJ)": 1.32}, "spacing_A": {"r²SCAN+rVV10": 3.204, "rev-vdW-DF2": 3.139, "optB86b-vdW": 3.141, "LDA": 3.019}, "potential's_step_mV": {"r²SCAN+rVV10": 93.1, "rev-vdW-DF2": 116.2, "optB86b-vdW": 113.4, "LDA": 142.3, "HSE06-D3(BJ)": 73.3}, "upward_force_left_on_the_upper_layer_eV_per_A_per_cell": {"HSE06-D3(BJ)": -0.055}, "electrons_moved_up_1e12_per_cm2": {"r²SCAN+rVV10": [-2.68]}, "shear_mode_of_rigid_layers_per_cm": {"r²SCAN+rVV10": 15.3, "rev-vdW-DF2": 15.6, "optB86b-vdW": 15.7, "LDA": 16.5}, "breathing_mode_of_rigid_layers_per_cm": {"r²SCAN+rVV10": 30.2, "rev-vdW-DF2": 30.3, "optB86b-vdW": 30.6, "LDA": 30.8}, "gap_eV": {"r²SCAN+rVV10": 1.95, "rev-vdW-DF2": 1.483, "rev-vdW-DF2 with spin–orbit coupling": 1.481, "optB86b-vdW": 1.506, "LDA": 1.46, "HSE06": 2.467}, "valence_and_conduction_edges_against_the_vacuum_above_eV": {"r²SCAN+rVV10": [-7.082, -5.132], "rev-vdW-DF2": [-6.878, -5.395], "rev-vdW-DF2 with spin–orbit coupling": [-6.871, -5.39], "optB86b-vdW": [-6.837, -5.331], "LDA": [-6.768, -5.308], "HSE06": [-7.39, -4.924]}, "their_places": {"r²SCAN+rVV10": ["0.32 of the way from Γ to M, with 96% and 4% on the layers from the bottom", "M, with 99% and 1% on the layers from the bottom"], "rev-vdW-DF2 with spin–orbit coupling": ["0.28 of the way from Γ to M, with 93% and 7% on the layers from the bottom", "M, with 98% and 2% on the layers from the bottom"], "HSE06": ["0.32 of the way from Γ to M, with 98% and 2% on the layers from the bottom", "M, with 99% and 1% on the layers from the bottom"]}}, "bridge": {"sites": "midway between the hollows", "energy_over_the_first_hollow_meV_per_cell": {"r²SCAN+rVV10": 12.98, "LDA": 14.58, "HSE06-D3(BJ)": 17.42}, "spacing_A": {"r²SCAN+rVV10": 3.31, "LDA": 3.142}, "potential's_step_mV": {"r²SCAN+rVV10": 78.6, "LDA": 126.5, "HSE06-D3(BJ)": 61.4}, "upward_force_left_on_the_upper_layer_eV_per_A_per_cell": {"HSE06-D3(BJ)": -0.055}}, "eclipsed": {"sites": "AbC CbA", "energy_over_the_first_hollow_meV_per_cell": {"r²SCAN+rVV10": 60.91, "optB86b-vdW": 66.38, "LDA": 55.37, "HSE06-D3(BJ)": 83.32}, "spacing_A": {"r²SCAN+rVV10": 3.824, "rev-vdW-DF2": 3.754, "optB86b-vdW": 3.745, "LDA": 3.713}, "potential's_step_mV": {"r²SCAN+rVV10": 15.2, "rev-vdW-DF2": 25.3, "optB86b-vdW": 25.2, "LDA": 26.5, "HSE06-D3(BJ)": 10.9}, "upward_force_left_on_the_upper_layer_eV_per_A_per_cell": {"HSE06-D3(BJ)": -0.052}}}, "sliding_between_the_hollows": {"change_in_the_step_from_the_first_to_the_second_mV": {"r²SCAN+rVV10": -7.8, "rev-vdW-DF2": -24.8, "optB86b-vdW": -22.9, "LDA": -29.0, "HSE06-D3(BJ)": -6.5}, "half_the_change_in_polarisation_pC_per_m": {"r²SCAN+rVV10": 0.035, "rev-vdW-DF2": 0.11, "optB86b-vdW": 0.101, "LDA": 0.129, "HSE06-D3(BJ)": 0.029}, "methods_agree_on_that_change's_sign": "yes", "methods_agree_on_the_lower_hollow": "yes", "barrier_from_the_lower_hollow_meV_per_cell": {"r²SCAN+rVV10": 12.99, "LDA": 14.59}, "barrier_from_the_lower_hollow_meV_per_A2": {"r²SCAN+rVV10": 1.107, "LDA": 1.276}, "barrier_from_the_higher_hollow_meV_per_cell": {"r²SCAN+rVV10": 12.26, "LDA": 12.69}, "largest_shear_stress_out_of_the_lower_hollow_MPa": {"r²SCAN+rVV10": 265.0, "optB86b-vdW": 287.0, "LDA": 307.0}}, "r²SCAN+rVV10_along_the_long_diagonal": {"shift_from_the_eclipsed_stacking_A": [0.0, 1.063, 2.125, 2.656, 3.188, 3.719, 4.25, 5.313], "energy_meV_per_cell": [60.91, 38.41, 0.0, 7.36, 12.98, 7.72, 0.73, 38.41], "spacing_A": [3.824, 3.558, 3.199, 3.263, 3.31, 3.269, 3.204, 3.558], "potential's_step_mV": [15.2, 43.4, 100.9, 89.1, 78.6, 83.9, 93.1, 42.9]}, "r²SCAN+rVV10_structure_in_the_first_hollow": {"cell_A": [[3.1876, -1.8404, 0.0], [3.1876, 1.8404, 0.0], [0.0, 0.0, 24.0]], "fractional_positions": {"S": "0.0000 0.0000 0.3103; 0.6667 0.6667 0.4318", "Sn": "0.3333 0.3333 0.3710", "Br": "0.0000 0.0000 0.5651; 0.3333 0.3333 0.6897", "Zn": "0.6667 0.6667 0.6274"}}, "run_times": ["r²SCAN+rVV10 relaxation in VASP, 12 runs (3 atoms): 62 to 543 s each on 8 vCPUs (AMD EPYC, Intel Xeon).", "r²SCAN+rVV10 relaxation in VASP, 8 runs (6 atoms): 393 to 1,270 s each on 16 vCPUs (AMD EPYC).", "r²SCAN+rVV10 single point and bands in VASP, 2 runs (6 atoms): 224 to 467 s each on 16 vCPUs (Intel Xeon).", "r²SCAN+rVV10 single points in VASP, 2 runs (6 atoms): 478 to 523 s each on 16 vCPUs (AMD EPYC).", "rev-vdW-DF2 relaxation in VASP, 13 runs (3 to 6 atoms): 43 to 282 s each on 8 vCPUs (AMD EPYC, Intel Xeon).", "rev-vdW-DF2 relaxation in VASP, 5 runs (6 atoms): 214 to 610 s each on 16 vCPUs (AMD EPYC).", "rev-vdW-DF2 single point and bands in VASP, 2 runs (6 atoms): 135 to 144 s each on 16 vCPUs (AMD EPYC, Intel Xeon).", "rev-vdW-DF2 single point and bands with spin–orbit coupling in VASP, 2 runs (6 atoms): 587 to 597 s each on 32 vCPUs (Intel Xeon).", "rev-vdW-DF2 single points in VASP, 2 runs (6 atoms): 492 to 508 s each on 8 vCPUs (AMD EPYC).", "optB86b-vdW relaxation in VASP, 13 runs (3 to 6 atoms): 49 to 298 s each on 8 vCPUs (AMD EPYC, Intel Xeon).", "optB86b-vdW relaxation in VASP, 5 runs (6 atoms): 188 to 549 s each on 16 vCPUs (AMD EPYC, Intel Xeon).", "optB86b-vdW single point and bands in VASP, 2 runs (6 atoms): 149 to 150 s each on 16 vCPUs (AMD EPYC).", "optB86b-vdW single points in VASP, 2 runs (6 atoms): 512 to 630 s each on 8 vCPUs (AMD EPYC).", "LDA relaxation in VASP, 13 runs (3 to 6 atoms): 27 to 202 s each on 8 vCPUs (AMD EPYC, Intel Xeon).", "LDA relaxation in VASP, 5 runs (6 atoms): 236 to 959 s each on 16 vCPUs (AMD EPYC, Intel Xeon).", "LDA single point and bands in VASP, 2 runs (6 atoms): 93 to 121 s each on 16 vCPUs (AMD EPYC).", "LDA single points in VASP, 2 runs (6 atoms): 379 to 408 s each on 8 vCPUs (AMD EPYC).", "HSE06-D3(BJ) single point in VASP, 4 runs (6 atoms): 1,327 to 2,486 s each on 32 vCPUs (AMD EPYC).", "r²SCAN+rVV10 single points with spin in VASP, 2 runs (6 atoms): 531 to 1,263 s each on 16 vCPUs (AMD EPYC).", "r²SCAN+rVV10 single points of the layers, together and alone, in VASP, 2 runs (6 atoms): 207 to 224 s each on 16 vCPUs (AMD EPYC).", "r²SCAN+rVV10 relaxation in VASP (6 atoms): 495 s on 32 vCPUs (AMD EPYC)."]}